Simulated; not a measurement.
{"fragment": "SiH3F", "formula": "SiH3F", "face": "Mo(111)", "about": "Part of a network of reactions for the thermal atomic layer deposition of Mo on itself. The slab was cut from the crystal at rev-vdW-DF2's lattice (a = 3.149 Å), and is 9.7 Å thick, with its lowest 50% of atoms held. In rev-vdW-DF2 its surface energy is 8% above that of the lowest face that was tried, (110). In rev-vdW-DF2's tests of this slab with Cl, CO and an adatom, a finer k-mesh than the energies' moved an energy of adsorption by up to 0.03 eV (1.5%), a wider cell (where the site was the same) by 0.010 eV (0.6%), and more held layers by 0.06 eV (3.7%), where the percentages are of those energies' mean size.", "method": "Plane-wave PAW DFT. rev-vdW-DF2 made the structures and vibrations, from starts that learned potentials proposed, and r²SCAN+rVV10, optB88-vdW and RPBE are single points on those structures. optB88-vdW is close kin to rev-vdW-DF2, so their agreement shows little, and RPBE has no dispersion, so it binds large fragments too weakly. A star marks what is adsorbed. Each fragment is alone in its cell on a clean face, where a film that grows is crowded and rough. Energies are electronic, with no zero-point energy unless they say so. The slab is Mo84, with its lowest 42 atoms held, in a cell of 1.20 nm² by 25 Å, with a dipole correction. Its k-mesh is 2×2 shifted for structures and 3×3 shifted for energies, which are extrapolated from a Gaussian smearing of 0.2 eV. Each energy had a search for lower electronic states. rev-vdW-DF2's also tested for a magnet, and the other methods have spin only where it found one. Free molecules and solids were relaxed in rev-vdW-DF2 too, in cells and meshes of their own, and each method has one cutoff for them and the slab. Atoms count as bonded within 1.22 times the sum of their covalent radii plus 0.1 Å, and hollows of different stacking aren't told apart. Wavenumbers are with the slab held still, so by the reduced mass the stretch of a bond to one of its atoms is too low, by up to about half where that atom is much the lighter.", "search": "The learned potential PET-MAD relaxed 40 starts, which were made by bringing the free molecule down onto the face, and as that could put its centre on the slab, 24 more that were docked. It then tried 16 changes to the lowest. Another learned potential relaxed 96 more starts. DFT relaxed 3 of the proposed structures.", "known_errors": ["Against 9 binding energies of H, O and small molecules on Ru, Rh and Ir, derived from measurements, the mean absolute error was 0.33 eV (29% of the mean size) in rev-vdW-DF2, 0.49 (43%) in r²SCAN+rVV10, 0.33 (29%) in optB88-vdW and 0.29 (25%) in RPBE. In rev-vdW-DF2, all of them were too strong. RPBE's error is mostly that of NH₃ and two alkanes, which it binds too weakly or not at all. In rev-vdW-DF2, 7 differences between them of over 0.2 eV (0.61 on average) were 25% off, and 100% had the right sign. So rev-vdW-DF2 missed our pass mark (0.2 eV and 25%, with differences under 50% off and 85% right in sign). Trends between faces are barely tested. No measured case had a halogen, a precursor or a large ligand, or was on Mo or a compound.", "A random 75 early fragments were searched again, about three times as hard and from another seed. In rev-vdW-DF2 that found a state over 0.1 eV lower (3% of a mean formation energy) in 6 of them, by at most 0.8 eV. The larger ones among them had had about 50 to 65 starts on PET-MAD, where later ones have 112."], "first_starts_that_became_something_else_on_PET-MAD": {"SiH2F* + H*": 28, "SiHF* + 2 H*": 5, "SiH3* + F*": 1, "SiF* + 3 H*": 1}, "adsorption_energy_eV": {"reaction": "SiH3F(g) → SiH3F*", "rev-vdW-DF2": -1.48, "r²SCAN+rVV10": -1.73, "optB88-vdW": -1.39, "RPBE": -0.92, "range": "0.81 eV, 59% of their mean size (0.34 eV without RPBE)", "signs": "agree"}, "formation_energy_eV": {"reaction": "HF(g) + SiH4(g) → SiH3F* + H2(g)", "rev-vdW-DF2": -2.58, "r²SCAN+rVV10": -2.88, "optB88-vdW": -2.56, "RPBE": -1.9, "range": "0.98 eV, 40% of their mean size (0.32 eV without RPBE)", "signs": "agree"}, "desorption": {"about": "Whole, by detailed balance with an ideal gas, assuming that every collision sticks with no barrier, on 15 sites a nm². It may react sooner. The adsorbate's atoms vibrate harmonically on a rigid slab, with imaginary modes and those under 50 cm⁻¹ raised to that, which understates the entropy of what is loosely bound.", "°C": [200, 300, 400], "rev-vdW-DF2_zero_point_change_on_adsorbing_eV": -0.07, "free_energy_of_adsorption_at_10_Pa_eV": {"rev-vdW-DF2": [-0.36, -0.12, 0.12], "r²SCAN+rVV10": [-0.61, -0.37, -0.13], "optB88-vdW": [-0.28, -0.03, 0.21], "RPBE": [0.2, 0.44, 0.68]}, "log10_rate_constant_per_s": {"rev-vdW-DF2": [0.2, 3.0, 4.9], "r²SCAN+rVV10": [-2.5, 0.8, 3.0], "optB88-vdW": [1.1, 3.7, 5.5], "RPBE": [6.2, 7.9, 9.1], "range": [8.7, 7.1, 6.1], "range_without_RPBE": [3.6, 2.9, 2.5]}}, "in_rev-vdW-DF2": {"bonded": "Si to 4 Mo; H to 1 Mo (×3)", "bonds_to_the_slab_Å": {"Si2–Mo(s)": [2.45, 2.92, 2.93, 2.97], "H3–Mo(s)": [1.88], "H4–Mo(s)": [1.88], "H5–Mo(s)": [2.04]}, "own_bonds_Å": {"F1–Si2": 1.63, "Si2–H3": 1.76, "Si2–H4": 1.76, "Si2–H5": 1.61}, "bader_charge_e": -0.73, "bader_charges_e": {"F1": -0.86, "Si2": 1.8, "H3": -0.53, "H4": -0.52, "H5": -0.62}, "work_function_eV": {"clean": 4.27, "with_it": 4.75}, "d_band_centre_of_the_bonded_atoms_when_clean_eV": -0.12, "largest_move_of_a_slab_atom_Å": 0.13, "wavenumbers_cm-1": "69 72 159 173 274 521 580 627 795 917 986 1066 1352 1371 1500", "poses_and_their_eV_above_it_on_the_structures_mesh": [["Si to 4 Mo; H to 1 Mo (×3)", 0.0], ["F to 1 Mo; Si to 3 Mo; H to 1 Mo (×2)", 0.03]], "structure_Å": "F1 0.00 0.00 3.14; Si2 -0.57 0.11 1.62; H3 0.03 1.76 1.67; H4 -0.61 -1.65 1.67; H5 -2.12 0.41 1.90; Mo(s) -0.55 0.09 -0.84; Mo(s) 0.22 -2.28 0.11; Mo(s) 1.04 2.02 0.10; Mo(s) -3.08 0.58 0.11"}, "doubts": ["Some of these results are doubtful; see the notes after them."], "notes_on_the_results": {"doubts": ["In DFT 1 of its 3 starts didn't stay whole, and the lowest of those became SiH2F* + H*, so this minimum may be a high and short-lived one, whose energy is no guide to how strongly the face binds it."]}, "run_times": ["a search for a fragment's poses with the learned potential PET-MAD (89 atoms): 538 s on 16 vCPUs (Intel Xeon).", "relaxations with a learned potential, and not DFT (89 atoms): 28 s on one shared H100.", "rev-vdW-DF2 relaxation of a slab, 4 runs (84 to 89 atoms): 71 to 292 s each on 16 vCPUs (AMD EPYC, Intel Xeon).", "rev-vdW-DF2 single point on a slab, with a search for lower electronic states, 4 runs (84 to 89 atoms): 55 to 1,344 s each on 16 vCPUs (AMD EPYC, Intel Xeon).", "r²SCAN+rVV10 single point on a slab, with a search for lower electronic states, 2 runs (84 to 89 atoms): 183 to 387 s each on 16 vCPUs (AMD EPYC, Intel Xeon).", "optB88-vdW single point on a slab, with a search for lower electronic states, 2 runs (84 to 89 atoms): 81 to 97 s each on 16 vCPUs (AMD EPYC, Intel Xeon).", "RPBE single point on a slab, with a search for lower electronic states, 2 runs (84 to 89 atoms): 119 to 168 s each on 16 vCPUs (Intel Xeon).", "rev-vdW-DF2 force constants of an adsorbate by finite differences in the DFT code (89 atoms): 1,725 s on 16 vCPUs (Intel Xeon)."]}